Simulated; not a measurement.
{"formula": "RbBeSbTe3", "space_group": "P2_1/m", "property": "electric field gradients and quadrupole couplings", "method": {"name": "r²SCAN+rVV10", "program": "dft", "known_error": "In our tests on 74 crystals, 83 quadrupole couplings of various elements lay typically 10% from the measured ones, and within 25% four times in five, though small ones can be far off."}, "notes": ["The gradients are for atoms at rest. Vzz is the tensor's principal value of largest size. A coupling is the size of eQVzz/h, for the isotope's tabulated quadrupole moment Q (Stone, IAEA, INDC(NDS)-0833, 2021). A site's number counts its element's sites in the structure's order.", "Spin–orbit coupling is left out, which can move the gradients at and beside Sb and Te. In our tests it moved some heavy elements' by next to nothing, and Bi's in Bi₂Se₃ by over half.", "The remaining notes are on the crystal's structure and ground state.", "The gap in r²SCAN+rVV10 is typically 20 to 30% too narrow, by our tests.", "With spin–orbit coupling a gap in r²SCAN+rVV10 is usually too narrow, so it needn't be nearer the real one than the gap without."], "caution": "Some of these results are doubtful; see the notes after them.", "structure": {"cell": {"a": 10.047, "b": 4.257, "c": 10.179, "beta": 108.76}, "sites": [["Rb", "2e", 0.2412, 0.25, 0.1967], ["Be", "2e", 0.6035, 0.25, 0.0763], ["Sb", "2e", 0.1292, 0.25, 0.6656], ["Te", "2e", 0.4684, 0.25, 0.8231], ["Te", "2e", 0.8285, 0.25, 0.5383], ["Te", "2e", 0.8585, 0.25, 0.119]], "relaxed_in": "r²SCAN+rVV10", "starting_structure": "a calculated one from the Alexandria database"}, "values": {"sites": {"Rb": {"Vzz_1e21_V_per_m2": -1.93, "asymmetry": 0.77, "isotope": "87Rb", "quadrupole_coupling_size_MHz": 6.23, "highest_NQR_line_MHz": 3.41}, "Be": {"Vzz_1e21_V_per_m2": -0.102, "asymmetry": 0.5, "isotope": "9Be", "quadrupole_coupling_size_MHz": 0.131, "highest_NQR_line_MHz": 0.068}, "Sb": {"Vzz_1e21_V_per_m2": 3.49, "asymmetry": 0.96, "Vzz_axis": "along c", "isotope": "121Sb", "quadrupole_coupling_size_MHz": 45.8, "highest_NQR_line_MHz": 12.2}, "Te1": {"Vzz_1e21_V_per_m2": -12.7, "asymmetry": 0.35}, "Te2": {"Vzz_1e21_V_per_m2": 21.1, "asymmetry": 0.28}, "Te3": {"Vzz_1e21_V_per_m2": -12.1, "asymmetry": 0.13}}}, "ground_state": {"method": "r²SCAN+rVV10", "program": "dft", "energy_above_hull_meV_per_atom": 35, "magnetic_order": "none"}, "notes_on_the_results": {"notes": ["By Löwdin's projections, Sb's p orbital along the axis of Vzz holds 0.86 electrons, and the two across it 0.88 each on average. These counts move charge from anions to cations, so they compare only between sites with like neighbours, and to about 0.03 electron. In our tests an imbalance of under 0.2 electron followed the gradient poorly.", "Where the asymmetry is near 1, Vzz's sign and axis say little."]}, "run_times": {"this_property": ["r²SCAN+rVV10 single point with electric field gradients (12 atoms, 100 k-points): 14 s on 16 vCPUs (Intel Xeon).", "r²SCAN+rVV10 single point (12 atoms, 100 k-points): 15 s on 16 vCPUs (Intel Xeon).", "Together these used 7.7 vCPU-minutes."]}}